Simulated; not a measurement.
{"formula": "Ca3Cu2Zn2As4", "space_group": "P-3m1", "property": "point defect", "of": {"defect": "As vacancy", "site": ["As", "2d", "1/3", "2/3", 0.3876]}, "method": {"name": "r²SCAN supercell at one k-point, searched from several starting structures in PBEsol, corrected for its size, and set against HSE06's band edges", "program": "VASP 6.6.1, with our DFT code for the band edges and the permittivity, and pydefect 0.10.1 for the correction", "known_error": "Seven anion vacancies' levels were 0.6 eV from measured ones on average; formation energies were 0.5 eV off for Schottky and Frenkel pairs, nearly all in halides, and a like calculation of neutral oxygen vacancies was 0.8 eV off."}, "caution": "Some of these results are doubtful; see the notes after them.", "values": {"host_band_gap_eV": 0.67, "stable_charges": [1, 0, -1], "further_charges_may_be_stable": true, "transition_levels": [{"charges": "+1/0", "above_valence_band_eV": 0.21, "below_conduction_band_eV": 0.46}, {"charges": "0/-1", "above_valence_band_eV": 0.4, "below_conduction_band_eV": 0.27}], "formation_energy_with_fermi_level_at_valence_band_top_eV": {"+1": 2.13, "0": 2.34, "-1": 2.74}, "formation_energy_with_fermi_level_in_mid_gap_eV": 2.34, "growth_for_these_energies": {"favours_the_defect": "most", "chemical_potentials_from_elements_at_0_K_eV": {"As": -0.84}, "in_equilibrium_with": ["solid CaCuAs from the Materials Project", "solid Cu₃Zn (structure by analogy)", "solid Ca₂ZnAs₂ (structure by analogy)"]}, "opposite_growth": {"chemical_potentials_from_elements_at_0_K_eV": {"As": 0.0}, "in_equilibrium_with": ["elemental As"], "adds_to_formation_energy_eV": 0.84}, "unpaired_electrons": {"+1": 0, "0": 1, "-1": 0}, "capture_of_a_carrier": {"charge_before": -1, "captures": "hole", "zero_phonon_line_eV": 0.4, "relaxation_energy_eV": 0.47, "mean_phonon_energy_meV": 15, "huang_rhys_factor": 30.8, "classical_barrier_to_nonradiative_capture_eV": 0.0, "emission_peak_if_radiative_eV": null, "emission_width_at_300_K_eV": null}}, "structure": {"cell": {"a": 4.155, "c": 14.911}, "sites": [["Ca", "1a", 0, 0, 0], ["Ca", "2c", 0, 0, 0.2661], ["Cu", "2d", "1/3", "2/3", 0.1347], ["Zn", "2d", "1/3", "2/3", 0.5616], ["As", "2d", "1/3", "2/3", 0.3876], ["As", "2d", "1/3", "2/3", 0.8669]], "relaxed_in": "r²SCAN", "starting_structure": "a calculated one from the Open Quantum Materials Database"}, "ground_state": {"method": "r²SCAN", "program": "our DFT code", "energy_above_hull_meV_per_atom": 0, "magnetic_order": "none"}, "notes_on_the_results": {"notes": ["Charges from +3 to −1 were calculated, in a supercell of 77 atoms whose images lie 11.0 Å apart. There, at one mean-value k-point, away from Γ, VASP relaxed 13 defect structures with PBEsol, and then, with r²SCAN, the best at each charge that the defect held. A relaxation stops, often at its first step in the second functional, once it is predicted to gain under 4 meV more in the first or 8 meV in the second, and that gain is counted. One that runs out of steps may have up to 50 meV left. The size correction (after Kumagai and Oba) uses a static permittivity of 17 to 21 by axis, from our DFT code's perturbation theory with r²SCAN. That functional gives this crystal a direct gap of only 0.21 eV, so the permittivity is a rough one, from a coarse k-mesh that avoids the points of high symmetry. Of two sites it is on the one that is lowest at a charge of +3, by 1.42 eV in PBEsol. Its other charges were started only there, and on another site its levels may differ.", "Aligned by the mean electrostatic potential, HSE06's valence-band top lies 0.24 eV below r²SCAN's, and its conduction-band bottom 0.21 eV above r²SCAN's, whose gap is 0.21 eV with the supercell's settings. Unless it is said below, a deep level stays put while those edges move, so its depth changes by that edge's shift.", "At a charge of +1, its 4 nearest Zn (at first 2.52 to 2.59 Å away) move by up to 0.5 Å inwards, and its 3 nearest Ca (at first 3.01 Å away) move about 0.05 Å outwards. At a charge of 0, with one unpaired electron, its 4 nearest Zn (at first 2.52 to 2.59 Å away) move by 0.1 to 0.5 Å inwards, and its 3 nearest Ca (at first 3.01 Å away) move by under 0.05 Å on average. At a charge of −1, its 4 nearest Zn (at first 2.52 to 2.59 Å away) move by 0.1 to 0.6 Å inwards, and its 3 nearest Ca (at first 3.01 Å away) move by under 0.05 Å on average.", "At a charge of −1 the defect can capture a hole from the valence-band top, which frees 0.40 eV. The atoms then move, by 9.2 amu^½ Å in mass-weighted distance, and give 0.47 eV to phonons, which is more than that, so it gives off no light. Of that relaxation, 0.06 eV is the correction for the cell's size, mostly for the ions' polarisation beyond it. The motion and its forces are only those within the cell. By the forces that set off that motion, the phonons' mean energy is 15 meV, and so the Huang–Rhys factor is 31. The two states' parabolas cross 0.00 eV up, which is the classical barrier to capture without light. Any error in HSE06's gap passes into these energies. Stiff modes rule the phonons' mean energy, so the Huang–Rhys factor is a lower bound. In our tests in GaN, this method's emission peaks were 0.15 to 0.9 eV too low.", "Not every starting structure settled in the search for a distortion that traps an electron at a charge of +1, so a lower state at a charge of 0 may have been missed.", "A separate search, for the crystal's doping limits, found this defect lower, with a formation energy at the valence-band top of 2.82 eV at a charge of −2 and 3.10 eV at −3, though perhaps on another site. So a stable charge or a level may be missing or wrong here.", "The level (+1/0) lies inside r²SCAN's own valence band, and would leave the gap if it moved with that edge to HSE06's. The charge 0 is stable by only 0.09 eV, which is within this method's error, so it may not be stable at all.", "The remaining notes are on the crystal's structure and ground state.", "In r²SCAN, a gap as narrow as this crystal's is often half the real one, or less."]}, "run_times": {"this_property": ["Our DFT code, r²SCAN single point (11 atoms, 72 k-points): 8 s on 4 vCPUs (AMD EPYC).", "Our DFT code, HSE06 single point with band energies, 3 runs (11 atoms, 98 k-points): from 69 s (bands at 1 k-point) to 2.2 min (bands at 4 k-points) on 16 vCPUs (AMD EPYC), summing to 4.7 min.", "Our DFT code, r²SCAN single point with band energies (11 atoms, 98 k-points, bands at 4 k-points): 7 s on 4 vCPUs (AMD EPYC).", "Our DFT code, r²SCAN DFPT permittivity and Born charges with their ground state (11 atoms, 54 k-points): 3.0 min on 16 vCPUs (AMD EPYC).", "Our DFT code, r²SCAN DFPT Γ-point phonons with their ground state (11 atoms, 54 k-points): 8.1 min on 16 vCPUs (AMD EPYC).", "pydefect, finite-size charge corrections, 13 runs: 2 to 3 s each on 4 vCPUs, summing to 30 s.", "Its runs, timed or not, include those on the perfect crystal, and any on an element, but not those behind its hull of competing phases."]}}